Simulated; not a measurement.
{"formula": "MnZrF6", "space_group": "Fm-3m", "property": "electric field gradients and quadrupole couplings", "method": {"name": "r²SCAN+U (U = 1.7 eV on Mn)", "program": "dft", "known_error": "In our tests on 74 crystals, none a known magnet or with a U, 83 quadrupole couplings lay typically 10% from the measured ones, but small ones can be far off, and in four salts with nearly degenerate d orbitals Fe's Mössbauer splittings were mostly 1.6 to 3 times too large."}, "notes": ["The gradients are for atoms at rest. Vzz is the tensor's principal value of largest size. A coupling is the size of eQVzz/h, for the isotope's tabulated quadrupole moment Q (Stone, IAEA, INDC(NDS)-0833, 2021).", "The gradients are those of the magnetic state, whose order, uneven filling of the orbitals or slight distortion can give a site a gradient or an asymmetry that the structure's symmetry forbids. Where it makes a site's atoms differ, the largest is given. An NQR line leaves out the hyperfine field of that order, which would split it.", "The remaining notes are on the crystal's structure and ground state.", "In our tests on five chlorides and bromides, the gap in r²SCAN with a U was up to 1.5 eV too narrow. We have tested no fluoride, whose gap may be several eV too narrow.", "r²SCAN+U can choose the wrong magnetic order, or give one to a crystal that really has none."], "structure": {"cell": {"a": 8.249}, "sites": [["Mn", "4a", 0, 0, 0], ["Zr", "4b", 0.5, 0.5, 0.5], ["F", "24e", 0.2559, 0, 0]], "relaxed_in": "r²SCAN+U (U = 1.7 eV on Mn)", "starting_structure": "a calculated one from the Materials Project"}, "values": {"sites": {"Mn": {"Vzz_1e21_V_per_m2": 0.0}, "Zr": {"Vzz_1e21_V_per_m2": -0.005, "asymmetry": 0.0, "isotope": "91Zr", "quadrupole_coupling_size_MHz": 0.022, "highest_NQR_line_MHz": 0.007}, "F": {"Vzz_1e21_V_per_m2": 6.14, "asymmetry": 0.0, "Vzz_axis": "along ⟨100⟩ (along its bonds to Mn and Zr)"}}}, "ground_state": {"method": "r²SCAN+U", "program": "dft", "energy_above_hull_meV_per_atom": 17, "magnetic_order": "antiferromagnetic"}, "notes_on_the_results": {"notes": ["Among the atoms of F, Vzz lies along 3 different directions.", "By Löwdin's projections, F's p orbital along the axis of Vzz holds 1.83 electrons, and the two across it 1.91 each on average. These counts move charge from anions to cations, so they compare only between sites with like neighbours, and to about 0.03 electron. In our tests an imbalance of under 0.2 electron followed the gradient poorly.", "The remaining notes are on the crystal's structure and ground state.", "The crystal lies 17 meV per atom above another structure of this formula, one from our own calculations in space group C2/m."]}, "run_times": {"this_property": ["r²SCAN+U single point with electric field gradients (16 atoms, 256 k-points, spin-polarised): 16 s on 16 vCPUs (AMD EPYC).", "r²SCAN+U single point (16 atoms, 256 k-points, spin-polarised): 28 s on 16 vCPUs (AMD EPYC).", "Together these used 12 vCPU-minutes."]}}